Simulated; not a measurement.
{"formula": "MgPdGa", "space_group": "P-6m2", "property": "optical response and colour of a metal", "method": {"name": "r²SCAN", "program": "dft", "known_error": "In our tests on 21 metals, its reflectance near 633 nm missed the measured one by 4 percentage points in the median, but by 19 to 28 in copper, TiN and AuAl₂, and in an earlier test by 38 in VN."}, "notes": ["The spectrum is that of independent particles, without local fields or spin–orbit coupling. The free electrons' damping isn't calculated, but taken as 0.1 eV. The transitions between bands are smeared by 0.1 eV, and their lifetimes, which would smooth peaks and dips, are left out.", "A reflectance is a flat surface's at normal incidence, and the colour is that of its mirror reflection in daylight. They and ε are means over polarisations. The film is free-standing and has that mean ε, and the sunlight is AM1.5G. The sphere is far smaller than the wavelength, and a value for a range is a mean over photon energy.", "The lowest plasmon is taken as the first energy at which ε₁ rises through zero with an ε₂ under 2, or under 5 if that zero is sharp. The strongest peak of energy loss can lie far higher. Over 8 eV ε₁ often grazes zero, so the plasmon can be many eV wide, and another zero could have counted. Its energy hasn't been tested against measurement."], "caution": "The crystal's structure or ground state is in some doubt; see the notes after the results.", "values": {"unscreened_plasma_energy_of_free_electrons_eV": 6.5, "least_unscreened_plasma_energy_over_polarisations_eV": 4.93, "polarisation_of_plasmon_and_onset": "across c", "lowest_plasmon_eV": 13.48, "interband_onset_eV": null, "reflectance_percent": {"450 nm": 57, "550 nm": 59, "633 nm": 65, "650 nm": 65}, "permittivity_at_633_nm": {"ε1": -11, "ε2": 22}, "interband_ε2": {"0.5 eV": 26, "0.75 eV": 50, "1 eV": 29, "1.25 eV": 18, "1.5 eV": 19, "2 eV": 20, "3 eV": 11, "5 eV": 5.9}, "plasmonic_quality_−ε1/ε2_at_633_nm": 0.5, "colour_CIELAB": {"L*": 82, "a*": 3, "b*": 3, "C*": 4}, "sunlight_absorbed_by_an_opaque_piece_percent": 32, "daylight_through_a_10_nm_film_percent": 26, "width_of_hyperbolic_range_eV": 0.0, "absorption_of_a_small_sphere_in_water_um2_per_um3": {"400 to 700 nm": 18, "700 to 1350 nm": 4.6}, "mean_interband_ε2_from_800_to_2500_nm": 30}, "structure": {"cell": {"a": 4.364, "c": 2.976}, "sites": [["Mg", "1a", 0, 0, 0], ["Pd", "1d", "1/3", "2/3", 0.5], ["Ga", "1f", "2/3", "1/3", 0.5]], "relaxed_in": "r²SCAN", "starting_structure": "a calculated one from the Alexandria database"}, "ground_state": {"method": "r²SCAN", "program": "dft", "energy_above_hull_meV_per_atom": 34, "magnetic_order": "none"}, "notes_on_the_results": {"notes": ["The free electrons' plasma energy is 6.50 eV (7.2 across c and 4.9 along c). The plasmon is given for light polarised across c, where the crystal conducts best. With the transitions between bands, the lowest plasmon lies at 13.48 eV, where that polarisation's ε₁ rises through zero and ε₂, with the free electrons' part, is 0.81.", "Up to 8 eV, the mean ε₂ of the transitions between bands has local peaks of 52 at 0.7 eV and 24 at 1.8 eV. For light polarised across c, the ε₂ of the transitions between bands is already over 1 at 0.3 eV, the lowest energy that is looked at, so no onset is given. A clear window, in which it stays under 1 just above the plasmon, is looked for only where the plasmon lies under 5 eV.", "At 633 nm, by axis, ε is −7.7 + 13i across c and −17 + 39i along c. Depending on the polarisation, it reflects 61% across c and 72% along c, a contrast of 11 points.", "The absorption of a small sphere of it in water has no strong, clear peak between 0.5 and 5 eV, but rises to 90 μm² per μm³ by 5 eV. The sphere's plasmon needs ε₁ near −3.5 and a small ε₂.", "From 1.29 eV to 1.78 eV, ε₁ is negative for one polarisation and positive for another. But to count as hyperbolic it has to be larger in size than ε₂ in both, and no such range is 0.05 eV wide. Within that stretch it comes nearest at 1.51 eV, where ε is −15 + 15i across c and 6.4 + 31i along c.", "The remaining notes are on the crystal's structure and ground state.", "The crystal lies 34 meV per atom above another structure of this formula, one built by analogy with a form of LiPdGa, in space group Pnma."]}, "run_times": {"this_property": ["r²SCAN single point with independent-particle optics (3 atoms, 1,500 k-points, 42 bands, k·p interpolation between the k-points): 28 s on 4 vCPUs (Intel Xeon)."]}}